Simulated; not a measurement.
{"formula": "Ba2LaAg", "space_group": "P4mm", "property": "plasma frequency and Fermi velocity", "method": {"name": "r²SCAN", "program": "The DFT code and BoltzTraP2 26.3.1", "known_error": "In our tests on 28 metals, its plasma frequencies missed the measured ones by 13% in the median and were mostly too high, most of all in the magnets Fe and FeSn, at 1.7 and 2.6 times the measured."}, "notes": ["BoltzTraP2 interpolated the bands from 429 irreducible k-points. The sums over the Fermi surface are at 300 K, without spin–orbit coupling. The plasma frequency is Drude's, unscreened. All electrons are taken to have one mean free path λ, which isn't calculated. Correlations that make electrons heavier are left out.", "These are the figures of the magnetic order that is given, and can change much with that order.", "The remaining notes are on the crystal's structure and ground state.", "r²SCAN can give a metal moments that are too large, or that the real one lacks, and can choose the wrong order."], "values": {"plasma_frequency_eV": 2.06, "rms_fermi_velocity_1e5_m_per_s": 3.03, "resistivity_times_mean_free_path_1e-16_ohm_m2": 37.0, "lowest_plasma_frequency_eV": 0.35, "highest_plasma_frequency_eV": 2.51, "resistivity_times_mean_free_path_along_best_axis_1e-16_ohm_m2": 25.0, "resistivity_times_mean_free_path_along_worst_axis_1e-16_ohm_m2": 993}, "structure": {"cell": {"a": 4.058, "c": 10.444}, "sites": [["Ba", "1a", 0, 0, 0], ["Ba", "1b", 0.5, 0.5, 0.365], ["La", "1a", 0, 0, 0.6443], ["Ag", "1b", 0.5, 0.5, 0.7911]], "relaxed_in": "r²SCAN", "starting_structure": "a calculated one from the Alexandria database"}, "ground_state": {"method": "r²SCAN", "program": "dft", "energy_above_hull_meV_per_atom": 57, "magnetic_order": "antiferromagnetic"}, "notes_on_the_results": {"notes": ["The plasma frequency is 2.51 eV in the ab plane and 0.35 along c, with a root mean square of 2.06. On their own k-mesh, these sums have 0.76 states per eV and atom at the Fermi level.", "The resistivity times λ is 25.0 × 10⁻¹⁶ Ω m² in the ab plane and 993 along c, with a harmonic mean of 37.0."]}, "run_times": {"this_property": ["r²SCAN single point with band energies, 7 runs (8 atoms, 648 k-points, spin-polarised): from 49 s (bands at 40 k-points) to 2.4 min (bands at 320 k-points) on 16 vCPUs (AMD EPYC), summing to 11 min.", "BoltzTraP2, band interpolation and Boltzmann transport, 4 runs (8 atoms, 16 bands): from 4 s (77 irreducible k-points) to 5 s (162 irreducible k-points) on 4 vCPUs, summing to 18 s.", "Together these used 3.0 vCPU-hours."]}}